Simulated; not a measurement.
{"formula": "Na3SbO3", "space_group": "I-43m", "property": "elastic stiffness", "method": {"name": "r²SCAN, from the stresses under strains of about 1% with the atoms relaxed, at 0 K", "program": "dft", "known_error": "In our tests of r²SCAN on semiconductors and insulators without moments, the bulk modulus was typically 6% from the measured one (167 crystals), and the shear modulus 4%, mostly too high (57)."}, "notes": ["The constants are the independent ones, in Voigt's notation.", "The first three moduli are a polycrystal's, as Hill's means of Reuss's and Voigt's bounds, and they give the sound speeds and the Debye temperature. The hydrostatic bulk modulus is a single crystal's, in the limit of zero pressure. The minimum conductivity is Cahill's estimate of what vibrations alone would carry in the same solid fully disordered, at high temperature, and isn't the crystal's.", "An elastically stable crystal can still have unstable vibrations.", "The values leave out spin–orbit coupling.", "The remaining notes are on the crystal's structure and ground state.", "The gap in r²SCAN is typically 20 to 30% too narrow, by our tests."], "values": {"bulk_modulus_GPa": 45.7, "shear_modulus_GPa": 32.8, "young_modulus_GPa": 79.4, "poisson_ratio": 0.21, "elastically_stable": true, "elastic_constants_GPa": {"C11": 90.6, "C12": 23.2, "C44": 32.2}, "density_g_per_cm3": 3.74, "hydrostatic_bulk_modulus_GPa": 45.7, "bulk_modulus_bounds_GPa": [45.7, 45.7], "shear_modulus_bounds_GPa": [32.8, 32.8], "universal_anisotropy_index": 0.0, "bulk_over_shear_modulus": 1.39, "young_moduli_along_x_y_z_GPa": [81.1, 81.1, 81.1], "linear_compressibilities_along_x_y_z_per_TPa": [7.3, 7.3, 7.3], "longitudinal_sound_speed_km_per_s": 4.89, "transverse_sound_speed_km_per_s": 2.96, "mean_sound_speed_km_per_s": 3.27, "debye_temperature_K": 394, "minimum_lattice_thermal_conductivity_W_per_m_K": 0.98}, "structure": {"cell": {"a": 9.465}, "sites": [["Na", "24g", 0.1216, 0.1216, 0.3972], ["Sb", "8c", 0.3547, 0.3547, 0.3547], ["O", "24g", 0.1304, 0.1304, 0.6486]], "relaxed_in": "r²SCAN", "starting_structure": "a calculated one from the Materials Project"}, "ground_state": {"method": "r²SCAN", "program": "dft", "energy_above_hull_meV_per_atom": 0, "magnetic_order": "none"}, "run_times": {"this_property": ["r²SCAN relaxation in a fixed cell for the elastic constants, 2 runs (28 atoms, 4×4×4 k-mesh, 4 steps): 31 to 32 s each on 16 vCPUs (AMD EPYC)."]}}